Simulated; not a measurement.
{"formula": "Mg4Pt2Zn", "space_group": "R-3m", "property": "optical response and colour of a metal", "method": {"name": "r²SCAN", "program": "dft", "known_error": "In our tests on 21 metals, its reflectance near 633 nm missed the measured one by 4 percentage points in the median, but by 19 to 28 in copper, TiN and AuAl₂, and in an earlier test by 38 in VN."}, "notes": ["The spectrum is that of independent particles, without local fields or spin–orbit coupling. The free electrons' damping isn't calculated, but taken as 0.1 eV. The transitions between bands are smeared by 0.1 eV, and their lifetimes, which would smooth peaks and dips, are left out.", "A reflectance is a flat surface's at normal incidence, and the colour is that of its mirror reflection in daylight. They and ε are means over polarisations. The film is free-standing and has that mean ε, and the sunlight is AM1.5G. The sphere is far smaller than the wavelength, and a value for a range is a mean over photon energy.", "The lowest plasmon is taken as the first energy at which ε₁ rises through zero with an ε₂ under 2, or under 5 if that zero is sharp. The strongest peak of energy loss can lie far higher. Over 8 eV ε₁ often grazes zero, so the plasmon can be many eV wide, and another zero could have counted. Its energy hasn't been tested against measurement."], "structure": {"cell": {"a": 4.49, "c": 21.175}, "sites": [["Mg", "6c", 0, 0, 0.1312], ["Mg", "6c", 0, 0, 0.3869], ["Pt", "6c", 0, 0, 0.2579], ["Zn", "3a", 0, 0, 0]], "relaxed_in": "r²SCAN", "starting_structure": "a calculated one from the Alexandria database"}, "values": {"unscreened_plasma_energy_of_free_electrons_eV": 5.41, "least_unscreened_plasma_energy_over_polarisations_eV": 4.14, "polarisation_of_plasmon_and_onset": "across c", "lowest_plasmon_eV": 12.71, "interband_onset_eV": null, "reflectance_percent": {"450 nm": 58, "550 nm": 69, "633 nm": 74, "650 nm": 75}, "permittivity_at_633_nm": {"ε1": -16, "ε2": 16}, "interband_ε2": {"0.5 eV": 42, "0.75 eV": 43, "1 eV": 56, "1.25 eV": 36, "1.5 eV": 36, "2 eV": 15, "3 eV": 10, "5 eV": 3.8}, "plasmonic_quality_−ε1/ε2_at_633_nm": 1.0, "colour_CIELAB": {"L*": 86, "a*": 2, "b*": 9, "C*": 9}, "sunlight_absorbed_by_an_opaque_piece_percent": 29, "daylight_through_a_10_nm_film_percent": 29, "width_of_hyperbolic_range_eV": 0.0, "absorption_of_a_small_sphere_in_water_um2_per_um3": {"400 to 700 nm": 19, "700 to 1350 nm": 2.9}, "mean_interband_ε2_from_800_to_2500_nm": 43}, "ground_state": {"method": "r²SCAN", "program": "dft", "energy_above_hull_meV_per_atom": 30, "magnetic_order": "none"}, "notes_on_the_results": {"notes": ["The free electrons' plasma energy is 5.41 eV (6.0 across c and 4.1 along c). The plasmon is given for light polarised across c, where the crystal conducts best. That polarisation's ε₁ first rises through zero at 8.82 eV, but with an ε₂ of 2.0 that is too damped to count as a plasmon. With such a loss a zero counts only if its width is under a fifth of its energy, and this one's width is 5.35 eV. The lowest zero that is sharp, or has little loss, is the plasmon at 12.71 eV.", "Up to 8 eV, the mean ε₂ of the transitions between bands has a local peak of 59 at 0.9 eV. For light polarised across c, the ε₂ of the transitions between bands is already over 1 at 0.3 eV, the lowest energy that is looked at, so no onset is given. A clear window, in which it stays under 1 just above the plasmon, is looked for only where the plasmon lies under 5 eV.", "At 633 nm, depending on the polarisation, it reflects 76% across c and 72% along c, a contrast of 3 points by the unrounded values.", "The absorption of a small sphere of it in water has no strong, clear peak between 0.5 and 5 eV, but rises to 126 μm² per μm³ by 5 eV. The sphere's plasmon needs ε₁ near −3.5 and a small ε₂.", "From 7.48 eV to 8 eV, the highest that is looked at, ε₁ is negative for one polarisation and positive for another, and that is the widest of several such stretches. But to count as hyperbolic it has to be larger in size than ε₂ in both, and no such range is 0.05 eV wide. Within that stretch it comes nearest at 7.76 eV, where ε is −0.59 + 2.8i across c and 0.31 + 2.4i along c."]}, "run_times": {"this_property": ["r²SCAN single point with independent-particle optics (7 atoms, 500 k-points, 92 bands, k·p interpolation between the k-points): 60 s on 4 vCPUs (AMD EPYC)."]}}